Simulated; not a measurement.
{"formula": "Mo2RhIr5", "space_group": "Amm2", "property": "Bader charges", "method": {"name": "r²SCAN, with Bader's analysis of the density", "program": "our DFT code", "known_error": "In our tests on over 100 crystals, our DFT code's and VASP's mean charges of an element differed by 0.01 e in the median, and by about 0.3 e at most, in perchlorates, where our DFT code's match a calculation with all the electrons."}, "notes": ["A Bader charge is not an oxidation state: in a salt it's usually smaller, and in an alloy it also counts how the atoms share the space.", "Our own script averages the atoms' charges, and gives any maximum of the density on a bond between two like atoms of a non-metal or metalloid to those atoms.", "Electrons between the atoms, as in an electride, count as an atom's unless the density has a maximum there.", "The values leave out spin–orbit coupling."], "structure": {"cell": {"a": 4.381, "b": 5.498, "c": 9.511}, "sites": [["Mo", "2a", 0, 0, 0], ["Mo", "2b", 0.5, 0, 0.3325], ["Rh", "2a", 0, 0, 0.4989], ["Ir", "2b", 0.5, 0, 0.8315], ["Ir", "4d", 0, 0.2488, 0.7493], ["Ir", "4e", 0.5, 0.2487, 0.5819]], "relaxed_in": "r²SCAN", "starting_structure": "a calculated one from the Open Quantum Materials Database"}, "values": {"mean_charges_e": {"Mo": 1.18, "Rh": -0.19, "Ir": -0.44}, "mean_basin_volumes_Å3": {"Mo": 11.7, "Rh": 13.7, "Ir": 15.5}}, "ground_state": {"method": "r²SCAN", "program": "our DFT code", "energy_above_hull_meV_per_atom": 0, "magnetic_order": "none"}, "run_times": {"this_property": ["Our DFT code, r²SCAN single point with Bader charges (8 atoms, 768 k-points): 50 s on 4 vCPUs (AMD EPYC)."]}}